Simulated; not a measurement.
{"formula": "BaSr2IrO6", "space_group": "P2_1/c", "property": "magnetic ground state among collinear orders", "method": {"name": "r²SCAN", "program": "dft", "known_error": "On insulators without a U in our tests, it told rightly whether a magnet has a net moment or is an antiferromagnet in 124 of 135, missed measured ordered moments by 0.4 μB on average, and gave an order to 9 of 22 that really have none. Its competing phases and elements may have used any of our builds. Put on one zero, their energies agreed within 0.13 meV per atom in nine of ten, but about one magnetic run in fifty ended in another state."}, "notes": ["The moments are spins alone, and a site's is that within a sphere whose radius is about 0.4 of its atom's shortest bond. That holds only a third to three quarters of a 4d or 5d ion's spin.", "A label such as O1 counts that element's sites, in the structure's order.", "The values with spin–orbit coupling rest on a further run, with no atom moved and the spins started along c. All the others leave it out.", "With spin–orbit coupling a gap in r²SCAN is usually too narrow, so it needn't be nearer the real one than the gap without.", "The magnetic orders were compared without spin–orbit coupling, which is strong on Ir, and can change which is lowest."], "caution": "Some of these results are doubtful; see the notes after them.", "values": {"magnetic_order": "antiferromagnetic", "kind_of_order_is_decided_in_this_method": true, "net_moment_μB_per_formula_unit": 0.0, "site_moments_μB": {"Ir": [1.19, -1.19], "O1": [0.17, -0.17], "O2": [0.15, -0.15], "O3": [0.16, -0.16]}, "with_spin_orbit": {"sizes_of_spin_moments_μB": {"Ir": 1.13, "O": 0.15}}, "without_it_on_the_same_k_points": {"sizes_of_spin_moments_μB": {"Ir": 1.19, "O": 0.16}}, "list_of_orders": [{"order": "the ground state's order (spins opposed in all of the Ir–Ir pairs at 5.84 Å, none at 6.02 Å and none at 6.31 Å)", "energy_meV_per_magnetic_atom": -21}, {"order": "spins opposed in all of the Ir–Ir pairs at 5.84 Å, half at 6.02 Å and none at 6.31 Å", "energy_meV_per_magnetic_atom": -17.2}, {"order": "spins opposed in all of the Ir–Ir pairs at 5.84 Å, half at 6.02 Å and all at 6.31 Å", "energy_meV_per_magnetic_atom": -16.9}, {"order": "spins opposed in all of the Ir–Ir pairs at 5.84 Å, all at 6.02 Å and none at 6.31 Å", "energy_meV_per_magnetic_atom": -14.8}, {"order": "parallel spins", "energy_meV_per_magnetic_atom": 0}]}, "structure": {"cell": {"a": 5.839, "b": 6.31, "c": 10.243, "beta": 123.99}, "sites": [["Ba", "2a", 0, 0, 0], ["Sr", "4e", 0.2205, 0.0475, 0.7345], ["Ir", "2d", 0.5, 0, 0.5], ["O", "4e", 0.1901, 0.1605, 0.4661], ["O", "4e", 0.2609, 0.7487, 0.9114], ["O", "4e", 0.4075, 0.0814, 0.2931]], "relaxed_in": "r²SCAN", "starting_structure": "a calculated one from the Alexandria database"}, "ground_state": {"method": "r²SCAN", "program": "dft", "energy_above_hull_meV_per_atom": 89}, "notes_on_the_results": {"notes": ["By their coarse meshes of k-points, the list's energies can be several meV off.", "Spins are opposed in all of the Ir–Ir pairs at 5.84 Å and in none at 6.02 Å. The spins form alternating (100) layers, 4.8 Å apart.", "This is the lowest state found from nine collinear starts. The list's distances and energies, per Ir, are from rougher runs with fewer k-points, on the structure relaxed from parallel spins. With the full k-points, and relaxed only where that promised a gain, this state lies 21 meV per Ir below parallel spins. Relaxing this order promised next to no gain, so its structure is the one to which the parallel start relaxed. The list leaves out further states, from −14.7 up.", "The ground state's band edges weren't searched for again with spin–orbit coupling, so its gap with that may be too wide.", "Without a U, the gap in r²SCAN of a compound with moments on an open d shell can be several times too narrow."]}}